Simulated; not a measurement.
{"formula": "CeTiO3Br", "space_group": "C2/m", "property": "effective masses", "method": {"name": "r²SCAN+U without spin–orbit coupling or phonons, as the bare bands' conductivity masses, averaged over each edge's carriers at 300 K", "program": "The DFT code and BoltzTraP2 26.3.1"}, "notes": ["A carrier's mass is the harmonic mean over directions.", "The distance to the next band is the least at one k-point, among the states within 0.1 eV of the edge.", "A density-of-states mass is that of one band with both spins which would hold as many carriers.", "The moments are held in their order, which a real crystal may have lost at 300 K. Another order, even of nearly the same energy, can halve or double a heavy mass.", "Values are capped at 50 mₑ. A heavier mass is only rough, and the interpolation's noise can make it far too light.", "These masses can depend strongly on the U, and with the same U two codes differed by a quarter in one of our tests. Real carriers in such a crystal may hop as small polarons, which are left out.", "Coordinates of k are in the reciprocal axes of the conventional cell.", "The remaining notes are on the crystal's structure and ground state.", "In our tests on UO₂, CeO₂ and CeF₃, the gap in r²SCAN+U was about 1 to 3 eV too narrow (against the measured gaps in Chen and Kaltsoyannis, J. Phys. Chem. C 126, 11426, 2022; Lukens et al., Chemical Science, 2023; and Itoh et al., Journal of Luminescence, 2009).", "r²SCAN+U can choose the wrong magnetic order, or give one to a crystal that really has none."], "caution": "Some of these results are doubtful; see the notes after them.", "structure": {"cell": {"a": 9.847, "b": 4.016, "c": 10.891, "beta": 105.89}, "sites": [["Ce", "4i", 0.2222, 0, 0.2224], ["Ti", "4i", 0.3766, 0, 0.5579], ["O", "4i", 0.1695, 0, 0.4452], ["O", "4i", 0.344, 0, 0.7193], ["O", "4i", 0.4263, 0, 0.3884], ["Br", "4i", 0.1091, 0, 0.8997]], "relaxed_in": "r²SCAN+U (U = 1 eV on Ce and 1.4 eV on Ti)", "starting_structure": "a calculated one, made by putting other elements into a structure from the Materials Project or the Crystallography Open Database and relaxing it with the learned potential PET-OMat"}, "values": {"electron_mass_mₑ": 11, "electron_masses_by_direction_mₑ": {"along b": 5.3, "along a": 12, "normal to the ab plane": "over 50"}, "electron_density_of_states_mass_mₑ": 9.0, "effective_density_of_conduction_states_at_300_K_per_cm3": 6.7e+20, "conduction_bottom_at": "zone-boundary point k = (1, 0, −0.5)", "distance_to_the_next_conduction_band_of_its_spin_eV": 0.2, "distance_to_the_conduction_bottom_of_the_other_spin_eV": 0.03, "hole_mass_mₑ": "over 50", "hole_masses_by_direction_mₑ": {"along b": 40, "at 4° from c": "over 50", "at 4° from the normal to the bc plane": "over 50"}, "hole_density_of_states_mass_mₑ": 29, "effective_density_of_valence_states_at_300_K_per_cm3": 3.8e+21, "valence_top_at": "near k = (0.99, 0.38, −0.5)", "distance_to_the_next_valence_band_of_its_spin_eV": 0.0, "distance_to_the_valence_top_of_the_other_spin_eV": 2.57}, "ground_state": {"method": "r²SCAN+U", "program": "dft", "energy_above_hull_meV_per_atom": 15, "magnetic_order": "ferromagnetic", "kind_of_order_is_decided_in_this_method": false}, "notes_on_the_results": {"notes": ["Electrons, whose edge lies at the zone-boundary point k = (1, 0, −0.5): 5.30 mₑ along b, 11.8 along a and 590 normal to the ab plane, with a harmonic mean of 10.9. Their density-of-states mass, that of one band with both spins which would hold as many carriers as all their valleys do, is 8.96 mₑ. At the edge's own wavevector, the next band of its spin lies 0.29 eV higher. Among the states within 0.1 eV of the edge, that vertical distance falls to about 0.20 eV. The other spin's edge lies about 0.03 eV higher.", "Holes, whose edge lies at a point near k = (0.99, 0.38, −0.5): 39.5 mₑ along b, 220 at 4° from c and 1000 at 4° from the normal to the bc plane, with a harmonic mean of 97. Their density-of-states mass, that of one band with both spins which would hold as many carriers as all their valleys do, is 28.5 mₑ. At the edge's own wavevector, the next band of its spin lies 0.02 eV lower. Among the states within 0.1 eV of the edge, that vertical distance falls to zero. The other spin's edge lies about 2.57 eV lower.", "HSE06 puts the valence top at zone-boundary point k = (0.5, 0.5, −0.5), so the holes' masses may differ from these.", "The gap of these bands, 0.97 eV, is well under HSE06's, 2.58, so their edges may be other states than the real ones, or have other shapes.", "The conduction band may be cerium's 4f, which r²SCAN misplaces.", "The remaining notes are on the crystal's structure and ground state.", "The magnetic order is undecided, since the lowest states are too close to rank with confidence."], "on_the_method": {"known_error": "We have no test on magnets or on bands as narrow as its electrons' and holes', whose masses depend strongly on the functional and the U, and whose real carriers often hop as small polarons."}}, "run_times": {"this_property": ["r²SCAN+U single point with band energies, 5 runs (12 atoms, 200 k-points, spin-polarised): from 24 s (bands at 2 k-points) to 2.0 min (bands at 320 k-points) on 16 vCPUs, summing to 8.0 min.", "BoltzTraP2, band interpolation and Boltzmann transport (12 atoms, 7 bands, 280 irreducible k-points): 5 s on 4 vCPUs (Intel Xeon).", "Together these used 2.1 vCPU-hours."]}}